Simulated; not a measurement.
{"formula": "Ba4Nb2WO12", "space_group": "R3m", "property": "Seebeck coefficient against doping and temperature", "of": {"carriers": "electrons"}, "method": {"name": "Boltzmann equation at a constant relaxation time, on r²SCAN's bands with spin–orbit coupling", "program": "The DFT code and BoltzTraP2 26.3.1", "known_error": "In our only tests with gaps over 1 eV in r²SCAN, on three oxides and TiCoSb, whose gaps reach 2.2 eV, it fell short of all 14 measured coefficients, typically by a third. Our checks add no k-points between the lines that a note describes, so a value can occasionally be off by several times what they show, above all where many bands cross near an edge, as in a supercell."}, "notes": ["Each mass is that of one parabolic band with as many electrons and the same conductivity or Seebeck coefficient.", "While one sign of carrier conducts, the coefficient depends on how the relaxation time changes with energy, and not on its length. The second set of values has scattering in proportion to the density of states, which in doped crystals missed measurements by more, nearly always falling short, and sometimes had the wrong sign.", "Doping only moves the Fermi level in the static crystal's bands, which is crude at 10²¹ per cm³. Phonon drag and polarons are left out, and whether the crystal can be so doped or so heated isn't calculated.", "The remaining notes are on the crystal's structure and ground state.", "In a wide-gap oxide of Ti, V, Nb, Ta, Mo or W, the gap in r²SCAN is typically 0 to 15% below the measured edge of absorption, by our tests."], "caution": "Some of these results are doubtful; see the notes after them.", "structure": {"cell": {"a": 5.785, "c": 28.143}, "sites": [["Ba", "3a", 0, 0, 0], ["Ba", "3a", 0, 0, 0.1532], ["Ba", "3a", 0, 0, 0.4232], ["Ba", "3a", 0, 0, 0.5792], ["Nb", "3a", 0, 0, 0.2898], ["Nb", "3a", 0, 0, 0.7127], ["W", "3a", 0, 0, 0.8678], ["O", "9b", 0.1631, 0.8369, 0.3277], ["O", "9b", 0.1637, 0.8363, 0.7428], ["O", "9b", 0.1645, 0.8355, 0.9141], ["O", "9b", 0.1753, 0.8247, 0.503]], "relaxed_in": "r²SCAN", "starting_structure": "a calculated one from the Materials Project"}, "values": {"net_doping_per_cm3": [1e+18, 1e+19, 1e+20, 1e+21], "seebeck_coefficient_microvolt_per_K": {"300 K": [-546, -349, -165, -82], "600 K": [-669, -471, -282, -148], "900 K": [-752, -554, -360, -190]}, "seebeck_coefficient_with_scattering_by_density_of_states_microvolt_per_K": {"300 K": [-484, -288, -111, 0], "600 K": [-583, -385, -193, -58], "900 K": [-658, -460, -267, -118]}, "seebeck_coefficient_by_axis_microvolt_per_K": {"a": {"300 K": [-549, -352, -168, -83], "600 K": [-672, -474, -284, -149], "900 K": [-754, -556, -362, -191]}, "c": {"300 K": [-486, -289, -99, -34], "600 K": [-576, -378, -186, -53], "900 K": [-642, -444, -249, -84]}}, "conductivity_over_relaxation_time_1e18_per_ohm_m_s": {"300 K": [0.019, 0.19, 1.7, 10], "600 K": [0.014, 0.14, 1.3, 10], "900 K": [0.011, 0.11, 1.1, 9.8]}, "conductivity_over_relaxation_time_by_axis_1e18_per_ohm_m_s": {"a": {"300 K": [0.027, 0.27, 2.4, 15], "600 K": [0.02, 0.2, 1.9, 15], "900 K": [0.016, 0.16, 1.6, 15]}, "c": {"300 K": [0.0033, 0.031, 0.21, 0.38], "600 K": [0.0013, 0.013, 0.11, 0.37], "900 K": [0.00066, 0.0065, 0.059, 0.3]}}, "fermi_level_above_the_conduction_band_bottom_eV": {"300 K": [-0.1, -0.04, 0.03, 0.17], "600 K": [-0.27, -0.15, -0.02, 0.14], "900 K": [-0.47, -0.29, -0.11, 0.1]}, "conductivity_mass_in_electron_masses": {"300 K": [1.5, 1.5, 1.7, 2.8], "600 K": [2.1, 2.1, 2.2, 2.8], "900 K": [2.5, 2.5, 2.6, 2.9]}, "seebeck_mass_in_electron_masses": {"300 K": [1.5, 1.5, 1.5, 2.9], "600 K": [1.9, 2.0, 2.0, 3.0], "900 K": [2.5, 2.5, 2.5, 2.9]}, "highest_power_factor_over_relaxation_time_1e10_W_per_m_K2_s": {"300 K": 6.8, "600 K": 22, "900 K": 35}, "doping_at_that_power_factor_per_cm3": {"300 K": 1e+21, "600 K": 1e+21, "900 K": 1e+21}, "seebeck_coefficient_at_that_power_factor_microvolt_per_K": {"300 K": -82, "600 K": -148, "900 K": -190}, "with_a_coefficient_of_at_least_100_microvolt_per_K": {"highest_power_factor_over_relaxation_time_1e10_W_per_m_K2_s": {"300 K": 4.6}, "doping_at_that_power_factor_per_cm3": {"300 K": 1e+20}, "seebeck_coefficient_at_that_power_factor_microvolt_per_K": {"300 K": -159}}, "gap_of_these_bands_eV": 3.17}, "ground_state": {"method": "r²SCAN", "program": "dft", "energy_above_hull_meV_per_atom": 0, "magnetic_order": "none"}, "notes_on_the_results": {"notes": ["The bands have a gap of 3.17 eV, against a gap of 3.21 eV without spin–orbit coupling.", "Within 0.3 eV of their bottom, the conduction bands have minima at Γ (one valley) and at the zone-boundary point k = (0, 0, 1.5) (one valley, 0.17 eV higher). Here k is in the reciprocal axes of the conventional cell. Valleys with a barrier of under 15 meV between them count as one. Where two bands cross, the interpolation can make the crossing look like a valley.", "The sums count the calculated bands' states within 1.2 eV of the band edges, with BoltzTraP2's limit on the Fermi function's argument (fd._FD_XMAX) set to 60. For the second set, our script finds the mean squared velocity at each energy in bins of 0.005 meV, on up to eight randomly shifted k-meshes.", "BoltzTraP2 interpolated the bands from 189 k-points that symmetry leaves distinct, and misses further points near the edges by about 1 meV. The crystal's lattice planes lie up to 9.4 Å apart, so each k-point near a band edge was put on a line of 16 across the zone, at right angles to those planes. As a check, the sums were repeated with lines of half as many, and with a Fourier series that is smoother from one line to the next, each time with other random shifts. That changes the given tables of Seebeck coefficients and conductivities by 1% or less, with a coefficient's size taken as at least 86 μV/K and at most 500.", "The values without an axis are for grains of all orientations side by side. It can conduct under 5% as well along c as it does at best, so the coefficient there is of little use.", "The highest power factor is sought among the dopings of 10¹⁷ to 10²¹ per cm³ that give the coefficient the carriers' own sign, and leave the Fermi level within 0.5 eV of the gap. At 300, 600 and 900 K it is still rising at one of those limits. At 300 K its coefficient is under 100 μV/K in size, so the carriers' own conduction of heat would leave a poor thermoelectric."]}, "run_times": {"this_property": ["r²SCAN+SOC single point with band energies, 2 runs (19 atoms, 32 k-points): 26 s (bands at 28 k-points) and 42 s (bands at 64 k-points) on 16 vCPUs.", "r²SCAN+SOC single point with band energies (19 atoms, 32 k-points, bands at 131 k-points): 2.9 min on 16 vCPUs (Intel Xeon).", "BoltzTraP2, band interpolation and Boltzmann transport, 3 runs (19 atoms, 36 bands): from 72 s to 92 s (both of those: 189 irreducible k-points) on 4 vCPUs (AMD EPYC), summing to 4.0 min.", "BoltzTraP2, band interpolation and search for valleys (19 atoms, 36 bands, 64 irreducible k-points): 3 s on 4 vCPUs (Intel Xeon).", "Together these used 80 vCPU-minutes."]}}